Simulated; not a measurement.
{"formula": "BaBiO3", "space_group": "P2_1/c", "property": "point defect", "of": {"defect": "Cl on O's site", "site": ["O", "4e", 0.3103, 0.0071, 0.2395]}, "method": {"name": "HSE06 supercell at one k-point, with the atoms held where r²SCAN left them after a search in PBEsol, and corrected for its size", "program": "VASP 6.6.1, with our DFT code for the band gap and the permittivities, and pydefect 0.10.1 for the correction", "known_error": "Twenty donors' levels were 0.13 eV from measured ones on average, but the eight deeper than 0.1 eV were 0.3 off and the worst 1.2."}, "notes": ["Only the nearest neighbours are listed, so longer bonds may be left out."], "caution": "Some of these results are doubtful; see the notes after them.", "structure": {"cell": {"a": 6.2, "b": 6.154, "c": 10.645, "beta": 125.31}, "sites": [["Ba", "4e", 0.243, 0.0103, 0.7491], ["Bi", "2a", 0, 0, 0], ["Bi", "2d", 0.5, 0, 0.5], ["O", "4e", 0.1871, 0.2455, 0.461], ["O", "4e", 0.2127, 0.7295, 0.4616], ["O", "4e", 0.3103, 0.0071, 0.2395]], "relaxed_in": "r²SCAN", "starting_structure": "a measured one from the Crystallography Open Database"}, "values": {"host_band_gap_eV": 0.7, "stable_charges": [1, 0], "further_charges_may_be_stable": true, "transition_levels": [{"charges": "+1/0", "above_valence_band_eV": null, "below_conduction_band_eV": null}]}, "ground_state": {"method": "r²SCAN", "program": "our DFT code", "energy_above_hull_meV_per_atom": 0, "magnetic_order": "none"}, "notes_on_the_results": {"notes": ["Charges from +1 to −1 were calculated, in a supercell of 80 atoms whose images lie 12.3 Å apart. There, at one mean-value k-point, away from Γ, VASP relaxed eleven defect structures with PBEsol, and then, with r²SCAN, the best at each charge that the defect held. A relaxation stops, often at its first step in the second functional, once it is predicted to gain under 4 meV more in the first or 8 meV in the second, and that gain is counted. One that runs out of steps may have up to 50 meV left. The size correction (after Kumagai and Oba) uses a static permittivity of 31 to 39 by axis. Of three sites it is on the one that is lowest at a charge of +1, by 0.07 and 0.10 eV in PBEsol. Its other charges were started only there, and on another site its levels may differ.", "VASP then ran HSE06 on three of the defect's structures and on the perfect cell, with the atoms held. Those are the states that were stable in r²SCAN or might become so, and the hybrid hasn't tested any other charge. The valence-band top is the perfect cell's highest level, moved by r²SCAN's step from its k-point to the true top, and the gap of 0.7 eV is HSE06's by our DFT code. These values leave out spin–orbit coupling, which narrows the ground state's gap by 0.08 eV.", "As the Fermi level rises through the gap, the defect's charge goes from +1 to 0. (+1/0) isn't settled: at a charge of 0, not every starting structure settled in the search for a distortion that traps its electron. It isn't known whether the defect can turn negative.", "Counting from the valence-band top, the study from r²SCAN's energies, in the same gap, has (+1/0) not settled.", "At a charge of +1, it has 2 Bi at 2.55 to 2.64 Å and 1 Ba at 2.91 Å, where O had 2 Bi at 2.13 to 2.30 Å and 1 Ba at 2.70 Å.", "These further numbers aren't settled. By HSE06's own states, at +1, 0 and −1, (+1/0) lies 0.11 eV inside the conduction band.", "The remaining notes are on the crystal's structure and ground state.", "In r²SCAN, a gap as narrow as this crystal's is often half the real one, or less."]}, "run_times": {"this_property": ["Our DFT code, r²SCAN single point (20 atoms, 36 k-points): 12 s on 4 vCPUs (AMD EPYC).", "Our DFT code, r²SCAN single point (20 atoms, 108 k-points): 12 s on 16 vCPUs (AMD EPYC).", "Our DFT code, HSE06 single point with band energies (20 atoms, 48 k-points, bands at 7 k-points): 5.0 min on 16 vCPUs (AMD EPYC).", "Our DFT code, r²SCAN single point with band energies (20 atoms, 75 k-points, bands at 4 k-points): 9 s on 16 vCPUs (AMD EPYC).", "Our DFT code, r²SCAN DFPT Γ-point phonons, permittivity and Born charges with their ground state (20 atoms, 72 k-points, 384-point k-mesh for the density and further k-points of its own for the field's response): 4.7 min on 16 vCPUs (AMD EPYC).", "pydefect, finite-size charge corrections, 12 runs: 2 s each on 4 vCPUs (Intel Xeon), summing to 24 s.", "Its runs, timed or not, include those on the perfect crystal, and the semilocal search for the defect's structures."]}}